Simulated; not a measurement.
{"formula": "CuVO3", "space_group": "R-3", "property": "a calculation that gave no result", "of": {"calculation": "the study of a defect in DD-RSH-CAM", "settings": {"put": "Mn", "on": "Cu"}}, "method": {"name": "the study of a defect in DD-RSH-CAM, for the crystal as relaxed in r²SCAN", "program": "VASP 6.6.1"}, "notes": ["The remaining notes are on the crystal's structure and ground state.", "r²SCAN puts Cu's and Ag's filled d levels too high, so such a compound's gap is typically 0.8 to 1.5 eV too narrow, and can close."], "structure": {"cell": {"a": 4.929, "c": 14.059}, "sites": [["Cu", "6c", 0, 0, 0.1415], ["V", "6c", 0, 0, 0.3552], ["O", "18f", 0.0078, 0.37, 0.9237]], "relaxed_in": "r²SCAN", "starting_structure": "a calculated one from the Materials Project"}, "ground_state": {"method": "r²SCAN", "program": "our DFT code", "energy_above_hull_meV_per_atom": 0, "magnetic_order": "none"}, "notes_on_the_results": {"notes": ["Not enough of the hybrid's runs finished soundly to give an energy."]}, "run_times": {"this_calculation": ["Our DFT code, r²SCAN DFPT permittivity and Born charges with their ground state (10 atoms, 432 k-points, further k-points of its own for the field's response): 12 s on 16 vCPUs (AMD EPYC).", "Our DFT code, RPA@r²SCAN dielectric matrix at one q-point with its ground state (10 atoms, 9 k-points, 885 empty bands, 150 eV screening cutoff): 16 s on 4 vCPUs (AMD EPYC).", "Our DFT code, DD-RSH-CAM single point (10 atoms, 196 k-points): 51 s on 16 vCPUs (AMD EPYC).", "Our DFT code, DD-RSH-CAM's screened stand-in single point with band energies (10 atoms, 196 k-points, bands at 6 k-points): 1.9 min on 16 vCPUs (AMD EPYC).", "Our DFT code, r²SCAN single point (10 atoms, 98 k-points): 5 s on 4 vCPUs (AMD EPYC).", "Our DFT code, HSE06 single point with band energies (10 atoms, 196 k-points, bands at 6 k-points): 85 s on 16 vCPUs (AMD EPYC).", "Our DFT code, r²SCAN single point with band energies (10 atoms, 200 k-points, bands at 4 k-points): 5 s on 4 vCPUs (AMD EPYC).", "Our DFT code, r²SCAN DFPT Γ-point phonons, permittivity and Born charges with their ground state (10 atoms, 432 k-points, further k-points of its own for the field's response): 3.4 min on 4 vCPUs (Intel Xeon Platinum 8259CL).", "pydefect, finite-size charge corrections, 36 runs: 2 to 3 s each on 4 vCPUs, summing to 84 s."]}}